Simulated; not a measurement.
{"formula": "CdS", "space_group": "Pm-3n", "property": "Bader charges", "method": {"name": "r²SCAN+rVV10, with Bader's analysis of the density", "program": "our DFT code", "known_error": "In our tests on over 100 crystals, our DFT code's and VASP's mean charges of an element differed by 0.01 e in the median, and by about 0.3 e at most, in perchlorates, where our DFT code's match a calculation with all the electrons."}, "notes": ["A Bader charge is not an oxidation state: in a salt it's usually smaller, and in an alloy it also counts how the atoms share the space.", "Our own script averages the atoms' charges, and gives any maximum of the density on a bond between two like atoms of a non-metal or metalloid to those atoms.", "The remaining notes are on the crystal's structure and ground state.", "The gap in r²SCAN+rVV10 is typically 20 to 30% too narrow, by our tests."], "caution": "The crystal's structure or ground state is in some doubt; see the notes after the results.", "values": {"mean_charges_e": {"Cd": 0.95, "S": -0.95}, "mean_basin_volumes_Å3": {"Cd": 21.9, "S": 32.2}}, "structure": {"cell": {"a": 7.201}, "sites": [["Cd", "6c", 0.25, 0, 0.5], ["S", "6d", 0.25, 0.5, 0]], "relaxed_in": "r²SCAN+rVV10", "starting_structure": "a calculated one from the Alexandria database"}, "ground_state": {"method": "r²SCAN+rVV10", "program": "our DFT code", "energy_above_hull_meV_per_atom": 138, "magnetic_order": "none"}, "notes_on_the_results": {"notes": ["The basins leave out 13% of the cell, where the density is under 0.001 electrons per bohr³.", "The remaining notes are on the crystal's structure and ground state.", "The crystal lies 138 meV per atom above another structure of this formula, a measured one (COD 1011054) in space group P6_3mc."]}, "run_times": {"this_property": ["Our DFT code, r²SCAN+rVV10 single point with Bader charges (12 atoms, 5×5×5 k-mesh): 11 s on 4 vCPUs (AMD EPYC)."]}}